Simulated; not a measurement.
{"step": "CH3N* → CH3* + N*", "face": "CoSi₂(111)", "about": "Part of a network of reactions for the thermal atomic layer deposition of CoSi2 on itself. The slab was cut from the crystal at rev-vdW-DF2's lattice (a = 5.349 Å), and is 10.7 Å thick, with its lowest 50% of atoms held and Si outermost. In rev-vdW-DF2 it had the lowest surface energy of 18 endings of 9 low-index faces that aren't polar, each in its smallest cell, at chemical potentials midway between those of the film's equilibria with its two neighbouring solids. In rev-vdW-DF2's tests of this slab with Cl, CO and an adatom, a finer k-mesh than the energies' moved an energy of adsorption by up to 0.02 eV (1.6%), a wider cell (where the site was the same) by 0.01 eV (1.2%), and more held layers by 0.09 eV (7.5%), where the percentages are of those energies' mean size.", "method": "Plane-wave PAW DFT in our DFT code. rev-vdW-DF2 made the structures and vibrations, from starts that learned potentials proposed, and r²SCAN+rVV10, optB88-vdW and RPBE are single points on those structures. optB88-vdW is close kin to rev-vdW-DF2, so their agreement shows little, and RPBE has no dispersion, so it binds large fragments too weakly. A star marks what is adsorbed. Each fragment is alone in its cell on a clean face, where a film that grows is crowded and rough. Energies are electronic, with no zero-point energy unless they say so. The slab is Co36Si72, with its lowest 54 atoms held, in a cell of 1.12 nm² by 27.5 Å, with a dipole correction. Its k-mesh is 2×2 shifted for structures and 3×3 shifted for energies, which are extrapolated from a Gaussian smearing of 0.2 eV. Each energy had a search for lower electronic states. rev-vdW-DF2's also tested for a magnet, and the other methods have spin only where it found one. Wavenumbers are with the slab held still, so by the reduced mass the stretch of a bond to one of its atoms is too low, by up to about half where that atom is much the lighter. Reactants and products are each at their lowest found, and apart, from runs that aren't among those timed here. Atoms count as bonded within 1.22 times the sum of their covalent radii plus 0.1 Å, and hollows of different stacking aren't told apart.", "search": "The learned potential PET-MAD began 18 scans and 40 guesses with the bonds half made, and refined the lowest, which it also tried at 24 other places. Another learned potential climbed from 32 copies of the lowest tops. DFT tried 4 of the lowest paths, and a lower one may exist. Moves between sites and conformers are taken to be faster than the step. One calculator jumped between all these structures, which is the likely cause of any warning on its trajectory's energy.", "known_errors": ["Against 15 barriers of small molecules on Ru, Rh, Ir and NiAl, derived from measurements (three are those of functionals that match molecular beams, one of them RPBE), the mean absolute error was 0.41 eV (46% of the mean size) in rev-vdW-DF2, 0.50 (55%) in r²SCAN+rVV10, 0.35 (39%) in optB88-vdW and 0.16 (18%) in RPBE. On average rev-vdW-DF2 put the 7 from the gas 0.56 eV (77%) too low, the 5 splittings on the surface 0.29 eV (31%) too low and the 3 recombinations 0.28 eV (22%) too high. In rev-vdW-DF2, 29 differences between them of over 0.2 eV (0.87 on average) were 58% off, and 86% had the right sign. So rev-vdW-DF2 missed our pass mark (0.2 eV and 25%, with differences under 50% off and 85% right in sign). RPBE met it. Trends between faces are barely tested. No measured case had a halogen, a precursor or a large ligand, or was on Mo or a silicide.", "A random 162 steps were searched again on PET-MAD alone, about three times as hard and from another seed. In rev-vdW-DF2 its top was over 0.1 eV lower (about 14% of a typical barrier) in 24, and that much higher in 11. Only 10 of the lower ones were converged saddles that lead to the products, and those were at most 0.5 eV lower.", "As a test of the program alone, VASP made r²SCAN+rVV10 single points on the same structures for 1099 steps of smaller fragments without spin. Its barriers differed from our DFT code's by a mean 0.004 eV (0.6% of their mean size), and by at most 0.03."], "outcome": "The top is a saddle that was converged on DFT's forces, with a negative curvature along its mode. DFT relaxations from its two sides gave the structures before and after it. Those could stop at 0.05 eV/Å, so either may be a shelf and no true minimum.", "top_above_the_reactants_eV": {"rev-vdW-DF2": 2.25, "r²SCAN+rVV10": 2.32, "optB88-vdW": 2.23, "RPBE": 2.45, "range": "0.22 eV, 10% of their mean size (0.09 eV without RPBE)"}, "reaction_energy_eV": {"rev-vdW-DF2": 0.26, "r²SCAN+rVV10": 0.07, "optB88-vdW": 0.22, "RPBE": 0.48, "range": "0.41 eV, 159% of their mean size (0.19 eV without RPBE)", "signs": "agree"}, "rates": {"about": "By transition-state theory, at kT/h over the highest in free energy of the top and the two sides, with no tunnelling, diffusion or count of equivalent paths. Where two fragments meet, a constant is per site, and is to be multiplied by both coverages. The adsorbate's atoms vibrate harmonically on a rigid slab, with imaginary modes and those under 50 cm⁻¹ raised to that, which understates the entropy of what is loosely bound.", "°C": [200, 300, 400], "forward": {"rev-vdW-DF2_zero_point_change_to_the_top_eV": -0.09, "rev-vdW-DF2_prefactor_over_the_top_at_300_°C_per_s": "3.0e+12", "log10_rate_constant_per_s": {"rev-vdW-DF2": [-10.5, -6.5, -3.6], "r²SCAN+rVV10": [-11.4, -7.1, -4.2], "optB88-vdW": [-10.3, -6.3, -3.4], "RPBE": [-12.7, -8.2, -5.1], "range": [2.4, 1.9, 1.7], "range_without_RPBE": [1.1, 0.8, 0.8]}}, "backward": {"rev-vdW-DF2_zero_point_change_to_the_top_eV": -0.04, "rev-vdW-DF2_prefactor_over_the_top_at_300_°C_per_s": "6.9e+12", "log10_rate_constant_per_s": {"rev-vdW-DF2": [-7.9, -4.3, -1.7], "r²SCAN+rVV10": [-10.8, -6.6, -3.7], "optB88-vdW": [-8.2, -4.5, -1.9], "RPBE": [-7.7, -4.1, -1.6], "range": [3.1, 2.5, 2.1], "range_without_RPBE": [2.9, 2.3, 2.0]}}}, "in_rev-vdW-DF2": {"apart": {"CH3N*": "N to 1 Co and 1 Si", "CH3*": "C to 1 Si", "N*": "N to 2 Co and 2 Si"}, "along_the_path": {"before": {"eV_against_the_top_on_the_structures_mesh": -1.7, "parting_C1–N5_Å": 1.46, "bonded": "N to 2 Co and 1 Si"}, "top": {"eV_against_the_top_on_the_structures_mesh": 0.0, "parting_C1–N5_Å": 2.04, "bonded": "C to 1 Si; N to 2 Co and 2 Si"}, "after": {"eV_against_the_top_on_the_structures_mesh": -2.55, "parting_C1–N5_Å": 2.94, "bonded": "C to 1 Si; N to 2 Co and 2 Si"}}, "at_the_top": {"bonds_to_the_slab_Å": {"C1–Si(s)": [2.34], "N5–Si(s)": [1.71, 1.97], "N5–Co(s)": [1.9, 2.04]}, "own_bonds_Å": {"C1–H2": 1.09, "C1–H3": 1.09, "C1–H4": 1.1}, "bader_charge_e": -1.55, "bader_charges_e": {"C1": -0.13, "H2": 0.07, "H3": 0.05, "H4": 0.05, "N5": -1.58}, "work_function_eV": {"clean": 5.15, "with_it": 4.62}, "d_band_centre_of_the_bonded_atoms_when_clean_eV": -1.26, "largest_move_of_a_slab_atom_Å": 0.87, "wavenumbers_cm-1": "599i 124 171 209 260 421 683 728 747 1083 1340 1389 2942 3062 3095", "structure_Å": "C1 0.00 0.00 2.14; H2 -0.06 1.09 2.04; H3 -0.94 -0.45 2.47; H4 0.89 -0.30 2.70; N5 -0.04 -0.06 0.10; Si(s) 0.55 -1.60 0.53; Si(s) 0.08 1.17 -1.44; Co(s) -1.80 0.01 -0.63; Co(s) 1.89 -0.01 -0.58"}}, "notes_on_the_results": {"doubts": ["N* moves an atom of the slab by 0.81 Å, so it doesn't simply lie on the face as that was cut.", "The top moves an atom of the slab by 0.87 Å, so it doesn't simply lie on the face as that was cut.", "The minimum just after the top lies 0.57 eV below the products apart, so the way back from there is that much higher."]}, "run_times": ["a search for a fragment's poses with the learned potential PET-MAD (113 atoms): 251 s on 16 vCPUs (AMD EPYC).", "a search for a step's saddles with the learned potential PET-MAD (113 atoms): 2,353 s on 16 vCPUs (AMD EPYC).", "rev-vdW-DF2 search for a saddle and its ends in our DFT code, with the learned potential PET-MAD choosing the steps, 2 runs (113 atoms): 736 to 1,555 s each on 16 vCPUs (AMD EPYC, Intel Xeon).", "rev-vdW-DF2 relaxation of a slab in our DFT code (108 atoms): 32 s on 16 vCPUs (AMD EPYC).", "rev-vdW-DF2 single point on a slab in our DFT code, with a search for lower electronic states, 3 runs (108 to 113 atoms): 19 to 486 s each on 16 vCPUs (AMD EPYC, Intel Xeon).", "r²SCAN+rVV10 single point on a slab in our DFT code, with a search for lower electronic states, 2 runs (108 to 113 atoms): 115 to 266 s each on 16 vCPUs (AMD EPYC).", "optB88-vdW single point on a slab in our DFT code, with a search for lower electronic states, 2 runs (108 to 113 atoms): 45 to 83 s each on 16 vCPUs (AMD EPYC).", "RPBE single point on a slab in our DFT code, with a search for lower electronic states, 2 runs (108 to 113 atoms): 34 to 65 s each on 16 vCPUs (AMD EPYC).", "searches for saddles and their ends with a learned potential, and not DFT (113 atoms): 38 s on one shared H100.", "rev-vdW-DF2 force constants of an adsorbate by finite differences in our DFT code (113 atoms): 724 s on 16 vCPUs (AMD EPYC)."]}